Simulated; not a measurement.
{"formula": "IrTe6Br3", "space_group": "R-3c", "property": "point defect", "of": {"defect": "Cl on Br's site"}, "method": {"name": "r²SCAN+rVV10 supercell at one k-point, searched from several starting structures in PBEsol, corrected for its size, and set against HSE06's band edges", "program": "VASP 6.6.1, with our DFT code for the band edges and the permittivity, and pydefect 0.10.1 for the correction", "known_error": "This sort of defect wasn't checked systematically, but donors' levels deeper than 0.1 eV were 0.4 eV from measured ones on average, and anion vacancies' 0.6 eV; formation energies were 0.5 eV off for Schottky and Frenkel pairs, nearly all in halides, and a like calculation of neutral oxygen vacancies was 0.8 eV off."}, "notes": ["Charges from +2 to −2 were calculated, in a supercell of 60 atoms whose images lie 9.8 Å apart. There, at one mean-value k-point, away from Γ, VASP relaxed 15 defect structures with PBEsol, and then, with r²SCAN+rVV10, the best at each charge that the defect held. A relaxation stops, often at its first step in the second functional, once it is predicted to gain under 4 meV more in the first or 8 meV in the second, and that gain is counted. One that runs out of steps may have up to 50 meV left. The size correction (after Kumagai and Oba) uses a static permittivity of 13 to 44 by axis.", "An electron that might trap itself beside it wasn't sought. Only the nearest neighbours are listed, so longer bonds may be left out.", "The remaining notes are on the crystal's structure and ground state.", "In our tests on compounds of Rh, Ir, Pd, Pt or Au with oxygen or a halogen, the gap in r²SCAN+rVV10 was typically 30 to 50% narrower than HSE06's, which may itself be too wide.", "With spin–orbit coupling a gap in r²SCAN+rVV10 is usually too narrow, so it needn't be nearer the real one than the gap without."], "caution": "Some of these results are doubtful; see the notes after them.", "structure": {"cell": {"a": 14.773, "c": 9.832}, "sites": [["Ir", "6a", 0, 0, 0.25], ["Te", "36f", 0.0746, 0.1715, 0.0951], ["Br", "18e", 0.7296, 0, 0.25]], "relaxed_in": "r²SCAN+rVV10", "starting_structure": "a calculated one from the Materials Project"}, "values": {"host_band_gap_eV": 1.67, "stable_charges": [0], "transition_levels": [], "formation_energy_with_fermi_level_at_valence_band_top_eV": {"0": 0.1}, "formation_energy_with_fermi_level_in_mid_gap_eV": 0.1, "growth_for_these_energies": {"chemical_potentials_from_elements_at_0_K_eV": {"Cl": -1.2, "Br": -0.68}, "in_equilibrium_with": ["Cl₂ gas at 1000 K and 1 bar", "elemental Te", "solid IrTe₃ (structure by analogy)"]}}, "ground_state": {"method": "r²SCAN+rVV10", "program": "our DFT code", "energy_above_hull_meV_per_atom": 0, "magnetic_order": "none"}, "notes_on_the_results": {"notes": ["Aligned by the mean electrostatic potential, HSE06's valence-band top lies 0.24 eV below r²SCAN+rVV10's, and its conduction-band bottom 0.16 eV above r²SCAN+rVV10's, whose gap is 1.27 eV with the supercell's settings. These values leave out spin–orbit coupling, which narrows the ground state's gap by 0.32 eV. Unless it is said below, a deep level stays put while those edges move, so its depth changes by that edge's shift.", "The defect is neutral at every Fermi level, with no level in the gap.", "At a charge of 0, it has 2 Te at 2.81 Å, where Br had 2 Te at 2.93 Å.", "By these energies the crystal can't form from Br₂ at 1000 K and 1 bar (−1.08 eV for Br), so the growth that needs the least of that gas is taken, whether or not it is the best.", "The remaining notes are on the crystal's structure and ground state.", "The ground state's band edges weren't searched for again with spin–orbit coupling, so its gap with that may be too wide."]}, "run_times": {"this_property": ["Our DFT code, r²SCAN single point, 2 runs (20 atoms): 15 s (3×3×3 k-mesh) and 26 s (4×4×4 k-mesh) on 4 vCPUs (AMD EPYC).", "Our DFT code, r²SCAN single point with band energies, 2 runs (20 atoms, 3×3×3 k-mesh): 13 s (bands at 21 k-points) and 18 s (bands at 37 k-points) on 16 vCPUs (AMD EPYC).", "Our DFT code, r²SCAN single point with band energies (20 atoms, 28 k-points, bands at 4 k-points): 24 s on 4 vCPUs (AMD EPYC).", "Our DFT code, HSE06 single point with band energies (20 atoms, 3×3×3 k-mesh, bands at 2 k-points): 3.2 min on 16 vCPUs (AMD EPYC).", "Our DFT code, r²SCAN DFPT Γ-point phonons, permittivity and Born charges with their ground state (20 atoms, 54 k-points, further k-points of its own for the field's response): 4.2 min on 16 vCPUs (AMD EPYC).", "Our DFT code, r²SCAN DFPT Γ-point phonons with their ground state (20 atoms, 175 k-points): 4.8 min on 16 vCPUs (AMD EPYC).", "pydefect, finite-size charge corrections, 14 runs: 3 to 6 s each on 4 vCPUs (AMD EPYC), summing to 47 s.", "Its runs, timed or not, include those on the perfect crystal, and any on an element, but not those behind its hull of competing phases."]}}